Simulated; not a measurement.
{"formula": "BaVAs2O8", "space_group": "P2_1/c", "property": "electric field gradients and quadrupole couplings", "method": {"name": "r²SCAN+U (U = 1 eV on V)", "program": "dft", "known_error": "In our tests on 74 crystals, none a known magnet or with a U, 83 quadrupole couplings lay typically 10% from the measured ones, but small ones can be far off, and in four salts with nearly degenerate d orbitals Fe's Mössbauer splittings were mostly 1.6 to 3 times too large."}, "notes": ["The gradients are for atoms at rest. Vzz is the tensor's principal value of largest size. A coupling is the size of eQVzz/h, for the isotope's tabulated quadrupole moment Q (Stone, IAEA, INDC(NDS)-0833, 2021). A site's number counts its element's sites in the structure's order.", "The gradients are those of the magnetic state, whose order, uneven filling of the orbitals or slight distortion can give a site a gradient or an asymmetry that the structure's symmetry forbids. Where it makes a site's atoms differ, the largest is given. An NQR line leaves out the hyperfine field of that order, which would split it.", "The remaining notes are on the crystal's structure and ground state.", "A real form can lie above another if it is made at high pressure or temperature. DFT can also misrank two forms, as r²SCAN puts rutile above anatase, and hcp Co above bcc.", "r²SCAN+U can choose the wrong magnetic order, or give one to a crystal that really has none.", "A U can give moments to a compound with one d electron that really has none, as it does the metal SrVO₃, and VO₂, whose ions really pair."], "caution": "Some of these results are doubtful; see the notes after them.", "values": {"sites": {"Ba": {"Vzz_1e21_V_per_m2": 9.24, "asymmetry": 0.41, "isotope": "137Ba", "quadrupole_coupling_size_MHz": 52.7, "highest_NQR_line_MHz": 27.1}, "V": {"Vzz_1e21_V_per_m2": 7.78, "asymmetry": 0.18, "isotope": "51V", "quadrupole_coupling_size_MHz": 9.79, "highest_NQR_line_MHz": 2.09}, "As1": {"Vzz_1e21_V_per_m2": 13.0, "asymmetry": 0.93, "Vzz_axis": "towards a neighbouring O", "isotope": "75As", "quadrupole_coupling_size_MHz": 98.1, "highest_NQR_line_MHz": 55.6}, "As2": {"Vzz_1e21_V_per_m2": 12.1, "asymmetry": 0.68, "Vzz_axis": "towards a neighbouring O", "isotope": "75As", "quadrupole_coupling_size_MHz": 91.0, "highest_NQR_line_MHz": 48.9}, "O1": {"Vzz_1e21_V_per_m2": 14.8, "asymmetry": 0.15, "isotope": "17O", "quadrupole_coupling_size_MHz": 9.15, "highest_NQR_line_MHz": 2.73}, "O2": {"Vzz_1e21_V_per_m2": 13.6, "asymmetry": 0.69, "isotope": "17O", "quadrupole_coupling_size_MHz": 8.43, "highest_NQR_line_MHz": 2.35}, "O3": {"Vzz_1e21_V_per_m2": 14.0, "asymmetry": 0.06, "isotope": "17O", "quadrupole_coupling_size_MHz": 8.69, "highest_NQR_line_MHz": 2.6}, "O4": {"Vzz_1e21_V_per_m2": 13.3, "asymmetry": 0.15, "isotope": "17O", "quadrupole_coupling_size_MHz": 8.24, "highest_NQR_line_MHz": 2.46}, "O5": {"Vzz_1e21_V_per_m2": 12.7, "asymmetry": 0.16, "isotope": "17O", "quadrupole_coupling_size_MHz": 7.84, "highest_NQR_line_MHz": 2.34}, "O6": {"Vzz_1e21_V_per_m2": 13.6, "asymmetry": 0.3, "isotope": "17O", "quadrupole_coupling_size_MHz": 8.43, "highest_NQR_line_MHz": 2.49}, "O7": {"Vzz_1e21_V_per_m2": 1.0, "asymmetry": 0.23, "isotope": "17O", "quadrupole_coupling_size_MHz": 0.617, "highest_NQR_line_MHz": 0.183}, "O8": {"Vzz_1e21_V_per_m2": 12.2, "asymmetry": 0.45, "isotope": "17O", "quadrupole_coupling_size_MHz": 7.56, "highest_NQR_line_MHz": 2.19}}}, "structure": {"cell": {"a": 7.58, "b": 14.676, "c": 6.781, "beta": 115.24}, "sites": [["Ba", "4e", 0.1794, 0.1222, 0.2132], ["V", "4e", 0.4807, 0.6498, 0.7006], ["As", "4e", 0.1678, 0.6814, 0.8984], ["As", "4e", 0.279, 0.5368, 0.2777], ["O", "4e", 0.0436, 0.1962, 0.8105], ["O", "4e", 0.1138, 0.6093, 0.076], ["O", "4e", 0.1511, 0.5124, 0.4169], ["O", "4e", 0.242, 0.7176, 0.5232], ["O", "4e", 0.3562, 0.6213, 0.8892], ["O", "4e", 0.3445, 0.0442, 0.6467], ["O", "4e", 0.3666, 0.2295, 0.6816], ["O", "4e", 0.4808, 0.5987, 0.43]], "relaxed_in": "r²SCAN+U (U = 1 eV on V)", "starting_structure": "a measured one from the Crystallography Open Database"}, "ground_state": {"method": "r²SCAN+U", "program": "dft", "energy_above_hull_meV_per_atom": 9, "magnetic_order": "antiferromagnetic", "kind_of_order_is_decided_in_this_method": false}, "notes_on_the_results": {"notes": ["By Löwdin's projections, As1's p orbital along the axis of Vzz holds 0.67 electrons, and the two across it 0.66 each on average; As2's p orbital along the axis of Vzz holds 0.66 electrons, and the two across it 0.67 each on average. These counts move charge from anions to cations, so they compare only between sites with like neighbours, and to about 0.03 electron. In our tests an imbalance of under 0.2 electron followed the gradient poorly.", "Where the asymmetry is near 1, Vzz's sign and axis say little.", "The remaining notes are on the crystal's structure and ground state.", "The crystal lies 9 meV per atom above another structure of this formula, one from Alexandria in space group C2/m.", "The magnetic order is undecided, since the lowest states are too close to rank with confidence.", "The gap depends on the order: in r²SCAN+U and on the same k-points, another state, with a net moment of 0.5 μB per formula unit, has a gap that is 0.13 eV narrower.", "The electrons with a U may settle in several states, and this is the lowest that a search found in this cell."]}, "run_times": {"this_property": ["r²SCAN+U single point with electric field gradients (48 atoms, 60 k-points, spin-polarised): 2.7 min on 16 vCPUs (AMD EPYC).", "r²SCAN+U single point (48 atoms, 60 k-points, spin-polarised): 3.3 min on 16 vCPUs (AMD EPYC).", "Together these used 95 vCPU-minutes."]}}